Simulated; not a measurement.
{"formula": "MnFeZn6", "space_group": "P4/mmm", "property": "electric field gradients and quadrupole couplings", "method": {"name": "r²SCAN", "program": "dft", "known_error": "In our tests on 74 crystals, none a known magnet or with a U, 83 quadrupole couplings lay typically 10% from the measured ones, but small ones can be far off, and in four salts with nearly degenerate d orbitals Fe's Mössbauer splittings were mostly 1.6 to 3 times too large."}, "notes": ["The gradients are for atoms at rest. Vzz is the tensor's principal value of largest size. A coupling is the size of eQVzz/h, for the isotope's tabulated quadrupole moment Q (Stone, IAEA, INDC(NDS)-0833, 2021). A site's number counts its element's sites in the structure's order.", "The gradients are those of the magnetic state, whose order, uneven filling of the orbitals or slight distortion can give a site a gradient or an asymmetry that the structure's symmetry forbids. Where it makes a site's atoms differ, the largest is given. An NQR line leaves out the hyperfine field of that order, which would split it.", "The remaining notes are on the crystal's structure and ground state.", "r²SCAN puts the magnetic metals Cr, Fe and Co too low in energy beside many of their compounds, so one that has been made can seem unstable, most of all where that element is among its competing phases.", "r²SCAN can give a metal moments that are too large, or that the real one lacks, and can choose the wrong order."], "caution": "Some of these results are doubtful; see the notes after them.", "structure": {"cell": {"a": 5.381, "c": 3.714}, "sites": [["Mn", "1a", 0, 0, 0], ["Fe", "1c", 0.5, 0.5, 0], ["Zn", "2f", 0, 0.5, 0], ["Zn", "4k", 0.2544, 0.2544, 0.5]], "relaxed_in": "r²SCAN", "starting_structure": "a calculated one from the Alexandria database"}, "values": {"sites": {"Mn": {"Vzz_1e21_V_per_m2": -0.24, "asymmetry": 0.0, "Vzz_axis": "along c", "isotope": "55Mn", "quadrupole_coupling_size_MHz": 1.9, "highest_NQR_line_MHz": 0.571}, "Fe": {"Vzz_1e21_V_per_m2": -2.74, "asymmetry": 0.0}, "Zn1": {"Vzz_1e21_V_per_m2": 3.44, "asymmetry": 0.29, "isotope": "67Zn", "quadrupole_coupling_size_MHz": 10.2, "highest_NQR_line_MHz": 3.0}, "Zn2": {"Vzz_1e21_V_per_m2": 3.27, "asymmetry": 0.27, "isotope": "67Zn", "quadrupole_coupling_size_MHz": 9.64, "highest_NQR_line_MHz": 2.85}}}, "ground_state": {"method": "r²SCAN", "program": "dft", "energy_above_hull_meV_per_atom": 4, "magnetic_order": "ferromagnetic"}, "notes_on_the_results": {"notes": ["At Mn, a coarser mesh of k-points changes the gradient by 10%.", "By Löwdin's projections, Mn's d orbitals hold 5.91 electrons, and dxy + dx²−y² − (dxz + dyz)/2 − dz² is −0.02, with z along the axis of Vzz. These counts move charge from anions to cations, so they compare only between sites with like neighbours, and to about 0.03 electron. A positive imbalance makes Vzz more positive, but uneven p orbitals, which aren't counted, often outweigh it.", "At Fe, Zn1 and Zn2, a coarser mesh of k-points may change the gradient by up to a quarter, or by 0.04 × 10²¹ V/m² where it is small."]}, "run_times": {"this_property": ["r²SCAN single point with electric field gradients, 2 runs (8 atoms, spin-polarised): 34 s (1,764 k-points) and 56 s (3,630 k-points) on 16 vCPUs (AMD EPYC).", "r²SCAN single point (8 atoms, 800 k-points, spin-polarised): 75 s on 4 vCPUs (AMD EPYC).", "Together these used 29 vCPU-minutes."]}}